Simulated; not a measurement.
{"formula": "Zr2Ni6Ge", "space_group": "P-3m1", "property": "optical response and colour of a metal", "method": {"name": "r²SCAN", "program": "dft", "known_error": "In our tests on 21 metals, its reflectance near 633 nm missed the measured one by 4 percentage points in the median, but by 19 to 28 in copper, TiN and AuAl₂, and in an earlier test by 38 in VN."}, "notes": ["The spectrum is that of independent particles, without local fields or spin–orbit coupling. The free electrons' damping isn't calculated, but taken as 0.1 eV. The transitions between bands are smeared by 0.1 eV, and their lifetimes, which would smooth peaks and dips, are left out.", "A reflectance is a flat surface's at normal incidence, and the colour is that of its mirror reflection in daylight. They and ε are means over polarisations. The film is free-standing and has that mean ε, and the sunlight is AM1.5G. The sphere is far smaller than the wavelength, and a value for a range is a mean over photon energy.", "The lowest plasmon is taken as the first energy at which ε₁ rises through zero with an ε₂ under 2, or under 5 if that zero is sharp. The strongest peak of energy loss can lie far higher. Over 8 eV ε₁ often grazes zero, so the plasmon can be many eV wide, and another zero could have counted. Its energy hasn't been tested against measurement."], "values": {"unscreened_plasma_energy_of_free_electrons_eV": 3.25, "least_unscreened_plasma_energy_over_polarisations_eV": 2.94, "polarisation_of_plasmon_and_onset": "along c", "lowest_plasmon_eV": 15.21, "interband_onset_eV": null, "reflectance_percent": {"450 nm": 54, "550 nm": 61, "633 nm": 61, "650 nm": 61}, "permittivity_at_633_nm": {"ε1": -3.8, "ε2": 27}, "interband_ε2": {"0.5 eV": 78, "0.75 eV": 50, "1 eV": 40, "1.25 eV": 34, "1.5 eV": 34, "2 eV": 26, "3 eV": 15, "5 eV": 8.2}, "plasmonic_quality_−ε1/ε2_at_633_nm": 0.14, "colour_CIELAB": {"L*": 82, "a*": -2, "b*": 6, "C*": 6}, "sunlight_absorbed_by_an_opaque_piece_percent": 38, "daylight_through_a_10_nm_film_percent": 19, "width_of_hyperbolic_range_eV": 0.0, "absorption_of_a_small_sphere_in_water_um2_per_um3": {"400 to 700 nm": 14, "700 to 1350 nm": 4.0}, "mean_interband_ε2_from_800_to_2500_nm": 44}, "structure": {"cell": {"a": 5.047, "c": 5.412}, "sites": [["Zr", "2d", "1/3", "2/3", 0.1632], ["Ni", "6i", 0.1755, 0.8245, 0.6719], ["Ge", "1a", 0, 0, 0]], "relaxed_in": "r²SCAN", "starting_structure": "a calculated one from the Alexandria database"}, "ground_state": {"method": "r²SCAN", "program": "dft", "energy_above_hull_meV_per_atom": 76, "magnetic_order": "none"}, "notes_on_the_results": {"notes": ["The free electrons' plasma energy is 3.25 eV (2.9 across c and 3.8 along c). The plasmon is given for light polarised along c, where the crystal conducts best. That polarisation's ε₁ first rises through zero at 2.91 eV, but with an ε₂ of 12 that is too damped to count as a plasmon. The lowest zero that is sharp, or has little loss, is the plasmon at 15.21 eV.", "For light polarised along c, the ε₂ of the transitions between bands is already over 1 at 0.3 eV, the lowest energy that is looked at, so no onset is given. A clear window, in which it stays under 1 just above the plasmon, is looked for only where the plasmon lies under 5 eV.", "At 633 nm, depending on the polarisation, it reflects 62% across c and 60% along c, a contrast of 2 points.", "The absorption of a small sphere of it in water has no strong, clear peak between 0.5 and 5 eV, but rises to 65 μm² per μm³ by 5 eV. The sphere's plasmon needs ε₁ near −3.5 and a small ε₂.", "From 0.68 eV to 1.76 eV, ε₁ is negative for one polarisation and positive for another, and that is the widest of several such stretches. But to count as hyperbolic it has to be larger in size than ε₂ in both, and no such range is 0.05 eV wide. Within that stretch it comes nearest at 1.28 eV, where ε is 7.0 + 38i across c and −8.4 + 28i along c."]}, "run_times": {"this_property": ["r²SCAN single point with independent-particle optics (9 atoms, 600 k-points, 153 bands, k·p interpolation between the k-points): 91 s on 4 vCPUs (AMD EPYC)."]}}